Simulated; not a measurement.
{"formula": "TiNbO4", "space_group": "P-1", "property": "Bader charges", "method": {"name": "r²SCAN+U (U = 1.4 eV on Ti), with Bader's analysis of the density", "program": "our DFT code", "known_error": "In our tests on over 100 crystals, our DFT code's and VASP's mean charges of an element differed by 0.01 e in the median, and by about 0.3 e at most, in perchlorates, where our DFT code's match a calculation with all the electrons."}, "notes": ["A Bader charge is not an oxidation state: in a salt it's usually smaller, and in an alloy it also counts how the atoms share the space.", "Our own script averages the atoms' charges, and gives any maximum of the density on a bond between two like atoms of a non-metal or metalloid to those atoms.", "The remaining notes are on the crystal's structure and ground state.", "r²SCAN+U can choose the wrong magnetic order, or give one to a crystal that really has none.", "A U can give moments to a compound with one d electron that really has none, as it does the metal SrVO₃, and VO₂, whose ions really pair.", "With a U, an order of the d orbitals can distort a crystal far more than it really does."], "structure": {"cell": {"a": 4.728, "b": 5.08, "c": 5.64, "alpha": 90.3, "beta": 91.18, "gamma": 90.65}, "sites": [["Ti", "2i", 0.0054, 0.2543, 0.1648], ["Nb", "2i", 0.4938, 0.2461, 0.6804], ["O", "2i", 0.228, 0.9049, 0.1162], ["O", "2i", 0.2383, 0.4125, 0.88], ["O", "2i", 0.2772, 0.4227, 0.3838], ["O", "2i", 0.2809, 0.9257, 0.6139]], "relaxed_in": "r²SCAN+U (U = 1.4 eV on Ti)", "starting_structure": "a calculated one from the Alexandria database"}, "values": {"mean_charges_e": {"Ti": 2.12, "Nb": 2.87, "O": -1.25}, "mean_basin_volumes_Å3": {"Ti": 8.2, "Nb": 9.1, "O": 12.6}}, "ground_state": {"method": "r²SCAN+U", "program": "our DFT code", "energy_above_hull_meV_per_atom": 0, "magnetic_order": "antiferromagnetic"}, "notes_on_the_results": {"notes": ["The remaining notes are on the crystal's structure and ground state.", "The crystal's relaxation began in space group P2/c with 12 atoms in the primitive cell, and didn't keep that symmetry."]}, "run_times": {"this_property": ["Our DFT code, r²SCAN+U single point with Bader charges (24 atoms, 160 k-points, spin-polarised): 58 s on 16 vCPUs (AMD EPYC)."]}}